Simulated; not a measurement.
{"formula": "Rb3Sn2Br4Cl3", "space_group": "Imm2", "property": "refractive index and optical absorption", "method": {"name": "r²SCAN+rVV10 by independent particles, moved to HSE06's gap, without excitons, local fields, phonons or spin–orbit coupling", "program": "dft", "known_error": "In our tests on 54 crystals with direct gaps over 1.2 eV, it missed the refractive index measured below the gap by 3% on average, while Abbe numbers were about a quarter too high, and absorption near the edge was often only half the measured."}, "notes": ["The onsets share the error of HSE06's gap. In our tests on 31 oxides and halides of Zn, Cd, Ga, In, Ge, Sn or Sb, HSE06's gap was nearly always narrower than the measured one, by 0.55 eV on average.", "If this is a halide perovskite, its gap with the coupling is far too narrow: in our tests by 0.5 eV with germanium, and in static cubic cells by 1.1 to 2.1 with tin and 1.5 with lead.", "Coordinates of k are in the reciprocal axes of the conventional cell.", "The remaining notes are on the crystal's structure and ground state.", "The gap of a halide in r²SCAN+rVV10 is typically 25 to 35% too narrow, by our tests.", "With spin–orbit coupling a gap in r²SCAN+rVV10 is usually too narrow, so it needn't be nearer the real one than the gap without."], "caution": "Some of these results are doubtful; see the notes after them.", "structure": {"cell": {"a": 5.545, "b": 26.937, "c": 5.887}, "sites": [["Rb", "2a", 0, 0, 0], ["Rb", "4d", 0, 0.1743, 0.1488], ["Sn", "4d", 0, 0.3961, 0.1165], ["Br", "4d", 0, 0.2929, -0.0197], ["Br", "4d", 0, 0.4154, 0.6591], ["Cl", "2b", 0, 0.5, 0.1611], ["Cl", "4d", 0, 0.1024, 0.6378]], "relaxed_in": "r²SCAN+rVV10", "starting_structure": "a calculated one from the Alexandria database"}, "values": {"refractive_index_at_long_wavelengths": 2.0, "electronic_permittivity": 4.0, "refractive_index_at_589_nm": 2.28, "refractive_index_at_589_nm_by_polarisation": {"along a": 2.4, "along b": 2.08, "along c": 2.35}, "birefringence_at_long_wavelengths": 0.077, "birefringence_at_589_nm": 0.32, "abbe_number": null, "onset_of_direct_absorption_at_1_per_μm_eV": 2.2, "onset_above_band_gap_eV": 0.0, "onset_of_direct_absorption_at_10_per_μm_eV": 2.81, "direct_absorption_at_589_nm_per_μm": 0, "efficiency_of_an_ideal_solar_cell_0.5_μm_thick_by_direct_absorption_percent": 18.4}, "ground_state": {"method": "r²SCAN+rVV10", "program": "dft", "energy_above_hull_meV_per_atom": 64, "magnetic_order": "none"}, "notes_on_the_results": {"notes": ["Every transition is moved up by 0.36 eV, which makes the least direct gap 2.20 eV, as in HSE06. That is also its band gap.", "The transition across r²SCAN+rVV10's least direct gap, at the zone-boundary point k = (0.5, 0, 0.5), is allowed: its Kane energy 2|p|²/m is 2.38 eV, as a mean over polarisations (0.06 along a, 0.00 along b and 7.1 along c). Another strong transition lies only 0.05 eV higher, and isn't counted.", "Some polarisation reaches 1 per μm at 2.20 eV, and at 2.78 eV all of them do, a spread of 0.58 eV. By axis, it is first reached at 2.22 eV along a, 2.78 eV along b and 2.20 eV along c.", "Up to 9 eV, the mean ε₂, smoothed by 0.1 eV, has peaks of 2.9 at 3.7 eV, 3.0 at 4.3 eV, 3.1 at 6.0 eV and 2.6 at 7.8 eV.", "The mean index rises by 0.1003 from 656 to 486 nm, for an Abbe number of 12.8, which doesn't count, since the crystal absorbs at or near those wavelengths.", "Sunlight (AM1.5G) offers 10.6 mA/cm² above the band gap of 2.20 eV, of which a film 500 nm thick on a mirror, with no reflection at its front, absorbs 10.5. With only the radiative loss of a perfect absorber with that gap, a film's efficiency would be 18.4%.", "Spin–orbit coupling, which is left out, narrows the least direct gap by 0.21 eV, and may move the onsets by as much. The absorption at 589 nm could then be much stronger.", "The remaining notes are on the crystal's structure and ground state.", "The crystal's relaxation moved far from the starting structure."]}, "run_times": {"this_property": ["HSE06 single point with band energies (12 atoms, 25 k-points, bands at 3 k-points): 34 s on 16 vCPUs (Intel Xeon).", "r²SCAN+rVV10 single point with independent-particle optics (12 atoms, 48 k-points, 24-point k-mesh for the optics, 127 bands, k·p interpolation between the k-points): 90 s on 4 vCPUs (Intel Xeon).", "r²SCAN+rVV10 single point with independent-particle optics (12 atoms, 48 k-points, 1 k-point for the optics, 26 empty bands): 79 s on 4 vCPUs (Intel Xeon).", "Together these used 20 vCPU-minutes."]}}